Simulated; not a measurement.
{"formula": "Fe2Al9", "space_group": "P2_1/c", "property": "a calculation that gave no result", "of": {"calculation": "the phonons' Boltzmann equation", "settings": {"functional": "r2SCAN", "temperature": 300, "grain": 100}}, "method": {"name": "the phonons' Boltzmann equation, for the crystal as relaxed in r²SCAN", "program": "dft"}, "notes": ["The remaining notes are on the crystal's structure and ground state.", "r²SCAN puts the magnetic metals Cr, Fe and Co too low in energy beside many of their compounds, so one that has been made can seem unstable, most of all where that element is among its competing phases."], "caution": "The crystal's structure or ground state is in some doubt; see the notes after the results.", "structure": {"cell": {"a": 6.089, "b": 6.326, "c": 8.601, "beta": 95.08}, "sites": [["Fe", "4e", 0.263, 0.1173, 0.834], ["Al", "2a", 0, 0, 0], ["Al", "4e", 0.0755, 0.6928, 0.2247], ["Al", "4e", 0.2212, 0.1196, 0.5454], ["Al", "4e", 0.3906, 0.6875, 0.4941], ["Al", "4e", 0.4178, 0.0471, 0.2703]], "relaxed_in": "r²SCAN", "starting_structure": "a calculated one from the Materials Project"}, "ground_state": {"method": "r²SCAN", "program": "dft", "energy_above_hull_meV_per_atom": 35, "magnetic_order": "ferromagnetic", "kind_of_order_is_decided_in_this_method": false}, "notes_on_the_results": {"notes": ["The conductivity isn't settled, since in 2 of the first 2 pairs of displaced supercells the electrons settled with other magnetic moments than the crystal's at rest. The supercells have other k-points and another smearing than the ground state, which can change a metal's moments too.", "The remaining notes are on the crystal's structure and ground state.", "The magnetic order is undecided, since the lowest states are too close to rank with confidence. DFT often gives a metal weak moments that the real one lacks, so this one's may not be real."]}, "run_times": {"this_calculation": ["Drawing of randomly displaced supercells: 2 s on 4 vCPUs (Intel Xeon).", "r²SCAN single point, 3 runs (spin-polarised): from 5.3 min (66 atoms, 18 k-points) to 14 min (110 atoms, 12 k-points) on 16 vCPUs (AMD EPYC), summing to 25 min.", "r²SCAN single point (110 atoms, 12 k-points, spin-polarised): 9.9 min on 32 vCPUs (Intel Xeon).", "Together these used 12 vCPU-hours."]}}